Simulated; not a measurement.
{"material": "Hf0.5Zr0.5O2 with Sc on 6.25% of the cation sites and compensating vacancies on 1.56% of the O sites, as a (111) film at -1% biaxial strain", "wanted": "its permittivity, stiffness and piezoelectric constants", "series": ["Hf0.5Zr0.5O2 with 2 X on cation sites and 1 anion vacancy, in a cell of 32 formula units, as a (111) film at -1% strain: the element X changes", "Hf0.5Zr0.5O2 with 2 Sc on cation sites and 1 anion vacancy, in a cell of 32 formula units, as a (111) film: the strain changes", "Fluorite oxides with 2 Sc on cation sites and 1 anion vacancy, in a cell of 32 formula units, as a (111) film at -1% strain: the host changes"], "method": "Plane-wave PAW DFT in our DFT code, at 0 K, in a neutral periodic cell of 32 formula units, Hf15Zr15Sc2O63, with a smooth cutoff centred at 570 eV (510 in HSE06). Structures were searched with the learned potential PET-MAD, and relaxed on the forces of r²SCAN+rVV10. The cations are in one fixed quasi-random arrangement. Vacancies and guest anions are on the lowest sites that a search of each stress-free phase found. The search for the tetragonal phase leans against forms in which Hf and Zr lose their eighth bond, so such a form can lie lower. The film is a bulk cell with no surfaces, whose plane is held at this strain from the same composition's stress-free polar phase (positive is tensile). It can stretch and shear out of that plane. The other phases are clamped to that plane, each in the lowest of the orientations that fit it best. One that wasn't found may last in an orientation that fits less well. Values in r²SCAN, PBEsol and LDA are each relaxed again in that functional, on its own lattice. Gaps are between the last filled and the first empty level on four k-points that include Γ, after a search for lower electronic states, and HSE06's are on the r²SCAN+rVV10 structures. Optical permittivities and Born charges are by perturbation theory, on k-points that our DFT code refines. The ions' harmonic response, the stiffness and the Berry phases are by finite differences on the k-point (¼, ¼, ¼).", "definitions": "Permittivities are relative and at fixed strain, stiffnesses are at fixed field, and piezoelectric constants are the proper ones. All are those of one domain, with no part from moving walls, hopping defects or a change of phase. Axes 1, 2 and 3 are x, y and z, which lie along or near each cell's a, b and c. In the polar phase a is the long axis, and c points along the polarisation as counted from the fluorite structure. The tetragonal phase has a cell like the fluorite's, and its fourfold axis is that of its largest shift, which is usually a. d33f is along the normal of the film, with the plane across it clamped. A mean is a third of the trace. Stiffnesses are the slopes of the stress in the strained state, and C13 is that of σ3. The effective polar frequency is that at which one vibration with all the Born charges' strength would give the ions' part of the permittivity. The shifts are means along axis 3, for a field or a strain along it, and linearity is tested only there. Coordinations are Hoppe's effective ones.", "known_errors": ["Mean errors of r²SCAN+rVV10 against measurements at room temperature, with marks that were set beforehand: monoclinic and polar fluorites' static permittivity, 17% on 4 values (mark 25%); bulk yttria-stabilised zirconia's static permittivity, 21% on 4 values (mark 20%) and 44% on 1 change with doping, which misses; doped tetragonal and cubic films' static permittivity, 41% on 6 values (mark 25%), which misses; yttria-stabilised zirconia's optical permittivity, 9% on 1 value (mark 10%).", "For HfO2 and its alloys alone, the sizes were off by these amounts: static permittivity −31 to +145% (8 values).", "For ZrO2 and its alloys alone, the sizes were off by these amounts: static permittivity −11 to +27% (6 values); optical permittivity +9% (1 value).", "Laboratories differ by up to about half on these permittivities. Stiffnesses, piezoelectric constants, strained films and uncompensated vacancies weren't checked against measurements.", "Against denser k-meshes, in one or two doped cells, the semilocal permittivities, stiffnesses and e33 moved by 0.2% at most, and the shears' e by under 2%, but the one k-point splits tetragonal HfO2's two equal principal values by up to 6%.", "In 16 polar cells VASP, along our DFT code's patterns of shifts, differed on average by 2.9% in the ions' part of ε33, 3.7% in e33 and 0.6% in C33.", "In 3 doped hafnias, the standard deviation between two or three quasi-random arrangements was 0 to 2% in the monoclinic phase's mean static permittivity, 1 to 5% in the polar one's, 18 to 39% in the tetragonal one's and 7 to 43% in e33.", "In 5 doped zirconias, the standard deviation between two or three quasi-random arrangements was 0 to 1% in the monoclinic phase's mean static permittivity, 1 to 10% in the polar one's, 2 to 7% in the tetragonal one's and 3 to 32% in e33."], "doubts": ["Some of these results are doubtful; see the notes after them."], "phases": {"polar orthorhombic (Pca2₁)": {"mean_static_permittivity": {"r²SCAN+rVV10": 22.0, "r²SCAN": 22.6, "PBEsol": 23.2, "LDA": 22.0}, "static_permittivity_normal_to_the_film": {"r²SCAN+rVV10": 22.3, "r²SCAN": 22.9, "PBEsol": 23.6, "LDA": 22.3}, "static_permittivity_11_22_33": {"r²SCAN+rVV10": [19.2, 23.0, 23.7], "r²SCAN": [19.7, 23.8, 24.2], "PBEsol": [20.4, 24.8, 24.5], "LDA": [19.4, 23.4, 23.4]}, "mean_optical_permittivity": {"r²SCAN+rVV10": 4.86, "r²SCAN": 4.83, "PBEsol": 5.28, "LDA": 5.29}, "e33_C_per_m2": {"r²SCAN+rVV10": -1.41, "r²SCAN": -1.22, "PBEsol": -1.34, "LDA": -1.55}, "e31_C_per_m2": {"r²SCAN+rVV10": -1.05, "r²SCAN": -1.24, "PBEsol": -1.03, "LDA": -0.75}, "e32_C_per_m2": {"r²SCAN+rVV10": -1.52, "r²SCAN": -1.48, "PBEsol": -1.45, "LDA": -1.44}, "e15_C_per_m2": {"r²SCAN+rVV10": -0.14, "r²SCAN": -0.18, "PBEsol": -0.15, "LDA": -0.08}, "e24_C_per_m2": {"r²SCAN+rVV10": 0.69, "r²SCAN": 0.68, "PBEsol": 0.72, "LDA": 0.75}, "d33f_pm_per_V": {"r²SCAN+rVV10": -2.08, "r²SCAN": -2.19, "PBEsol": -2.01, "LDA": -1.76}, "C11_C22_C33_GPa": {"r²SCAN+rVV10": [404, 401, 398], "r²SCAN": [388, 400, 401], "PBEsol": [388, 384, 383], "LDA": [419, 404, 395]}, "C23_C13_C12_GPa": {"r²SCAN+rVV10": [137, 128, 167], "r²SCAN": [136, 121, 157], "PBEsol": [134, 127, 162], "LDA": [143, 143, 181]}, "C44_C55_C66_GPa": {"r²SCAN+rVV10": [88, 92, 127], "r²SCAN": [86, 87, 123], "PBEsol": [82, 86, 120], "LDA": [86, 94, 129]}, "gap_eV": {"r²SCAN+rVV10": 3.87, "r²SCAN": 3.95, "PBEsol": 3.48, "LDA": 3.44, "HSE06": 5.02}, "lattice_constants_A": {"r²SCAN+rVV10": [5.214, 5.018, 5.066], "r²SCAN": [5.228, 5.03, 5.081], "PBEsol": [5.206, 5.013, 5.06], "LDA": [5.161, 4.975, 5.018]}, "what_explains_them_in_r²SCAN+rVV10": {"angles_deg": [89.2, 89.2, 89.4], "volume_per_cation_site_A3": 33.13, "density_g_per_cm3": 8.056, "by_element": {"Sc": {"coordination": 6.3, "bond_A": 2.131, "bader_charge_e": 2.11, "mean_born_charge_e": 3.93, "shift_against_O_pm_per_MV_per_cm": 0.91, "shift_against_O_pm_per_percent_of_strain": -1.29}, "Hf": {"coordination": 6.7, "bond_A": 2.123, "bader_charge_e": 2.72, "mean_born_charge_e": 5.21, "shift_against_O_pm_per_MV_per_cm": 0.74, "shift_against_O_pm_per_percent_of_strain": -1.02}, "Zr": {"coordination": 6.7, "bond_A": 2.135, "bader_charge_e": 2.69, "mean_born_charge_e": 5.31, "shift_against_O_pm_per_MV_per_cm": 0.8, "shift_against_O_pm_per_percent_of_strain": -1.06}, "O": {"coordination": 3.4, "bond_A": 2.128, "bader_charge_e": -1.36, "mean_born_charge_e": -2.63}}, "mean_stress_in_the_plane_GPa": -3.9, "anions'_mean_polar_shift_A": 0.278, "vacancies'_and_guest_anions'_sites": [{"what": "anion vacancy", "bonded_sites": ["Hf", "Sc", "Zr"], "nearest_dopant_A": 2.0}], "effective_polar_frequency_per_cm": 317, "ions'_part_of_the_permittivity_33": {"linear": 18.9, "between fields of ±1 MV/cm": 18.9}, "with_the_ions_clamped": {"e33_C_per_m2": 0.61, "C33_GPa": 445}, "ions'_part_of_e33_C_per_m2": {"linear": -2.02, "between strains of ±0.5%": -2.02}}}, "tetragonal (P4₂/nmc)": {"orientation": "It has its fourfold axis at about 55° to the film's normal.", "mean_static_permittivity": {"r²SCAN+rVV10": 44.4, "r²SCAN": 50.9, "PBEsol": 45.8, "LDA": 45.0}, "static_permittivity_normal_to_the_film": {"r²SCAN+rVV10": 54.5, "r²SCAN": 65.8, "PBEsol": 54.7, "LDA": 55.2}, "static_permittivity's_principal_values": {"r²SCAN+rVV10": [19.6, 45.2, 68.3], "r²SCAN": [19.6, 48.8, 84.5], "PBEsol": [21.1, 48.5, 67.8], "LDA": [20.6, 42.6, 71.9]}, "mean_optical_permittivity": {"r²SCAN+rVV10": 4.89, "r²SCAN": 4.86, "PBEsol": 5.33, "LDA": 5.38}, "gap_eV": {"r²SCAN+rVV10": 4.51, "r²SCAN": 4.52, "PBEsol": 4.05, "LDA": 4.06, "HSE06": 5.65}, "lattice_constants_A": {"r²SCAN+rVV10": [5.165, 5.062, 5.066], "r²SCAN": [5.187, 5.075, 5.078], "PBEsol": [5.152, 5.057, 5.06], "LDA": [5.092, 5.0, 5.004]}, "share_of_Hf_and_Zr_with_eight_bonds_of_those_that_vacancies_allow": {"r²SCAN+rVV10": 0.84, "r²SCAN": 0.65, "PBEsol": 0.8, "LDA": 1.0}, "what_explains_them_in_r²SCAN+rVV10": {"angles_deg": [88.7, 89.8, 89.5], "volume_per_cation_site_A3": 33.1, "density_g_per_cm3": 8.064, "by_element": {"Sc": {"coordination": 6.1, "bond_A": 2.134, "bader_charge_e": 2.12, "mean_born_charge_e": 3.94, "shift_against_O_pm_per_MV_per_cm": 2.73}, "Hf": {"coordination": 6.6, "bond_A": 2.13, "bader_charge_e": 2.73, "mean_born_charge_e": 5.27, "shift_against_O_pm_per_MV_per_cm": 2.27}, "Zr": {"coordination": 6.7, "bond_A": 2.153, "bader_charge_e": 2.69, "mean_born_charge_e": 5.38, "shift_against_O_pm_per_MV_per_cm": 2.19}, "O": {"coordination": 3.4, "bond_A": 2.142, "bader_charge_e": -1.36, "mean_born_charge_e": -2.66}}, "mean_stress_in_the_plane_GPa": -1.3, "anions'_mean_tetragonal_shift_along_a_b_c_A": [0.25, 0.01, 0.0], "vacancies'_and_guest_anions'_sites": [{"what": "anion vacancy", "bonded_sites": ["Hf", "Hf", "Sc", "Zr"], "nearest_dopant_A": 2.1}], "effective_polar_frequency_per_cm": 209, "ions'_part_of_the_permittivity_33": {"linear": 50.9, "between fields of ±1 MV/cm": 54.5}}}, "monoclinic (P2₁/c)": {"orientation": "It has its long axis (when stress-free) at about 55° to the film's normal, its twofold axis at about 55° to the film's normal and the normal within its acute angle.", "mean_static_permittivity": {"r²SCAN+rVV10": 22.6, "r²SCAN": 22.9, "PBEsol": 23.0, "LDA": 22.6}, "static_permittivity_normal_to_the_film": {"r²SCAN+rVV10": 21.8, "r²SCAN": 22.0, "PBEsol": 22.3, "LDA": 21.9}, "static_permittivity's_principal_values": {"r²SCAN+rVV10": [16.3, 22.1, 29.5], "r²SCAN": [16.3, 22.3, 30.1], "PBEsol": [17.0, 22.6, 29.6], "LDA": [17.0, 22.0, 28.6]}, "mean_optical_permittivity": {"r²SCAN+rVV10": 4.69, "r²SCAN": 4.66, "PBEsol": 5.09, "LDA": 5.11}, "gap_eV": {"r²SCAN+rVV10": 4.19, "r²SCAN": 4.24, "PBEsol": 3.77, "LDA": 3.73, "HSE06": 5.34}, "lattice_constants_A": {"r²SCAN+rVV10": [5.059, 5.161, 5.35], "r²SCAN": [5.07, 5.175, 5.374], "PBEsol": [5.055, 5.157, 5.348], "LDA": [5.015, 5.112, 5.284]}, "what_explains_them_in_r²SCAN+rVV10": {"angles_deg": [84.7, 87.8, 89.5], "volume_per_cation_site_A3": 34.75, "density_g_per_cm3": 7.682, "by_element": {"Sc": {"coordination": 5.8, "bond_A": 2.123, "bader_charge_e": 2.12, "mean_born_charge_e": 3.92, "shift_against_O_pm_per_MV_per_cm": 0.6}, "Hf": {"coordination": 6.3, "bond_A": 2.113, "bader_charge_e": 2.72, "mean_born_charge_e": 5.19, "shift_against_O_pm_per_MV_per_cm": 0.5}, "Zr": {"coordination": 6.3, "bond_A": 2.128, "bader_charge_e": 2.69, "mean_born_charge_e": 5.28, "shift_against_O_pm_per_MV_per_cm": 0.49}, "O": {"coordination": 3.3, "bond_A": 2.124, "bader_charge_e": -1.36, "mean_born_charge_e": -2.62}}, "mean_stress_in_the_plane_GPa": 0.5, "vacancies'_and_guest_anions'_sites": [{"what": "anion vacancy", "bonded_sites": ["Hf", "Sc", "Zr"], "nearest_dopant_A": 2.0}], "effective_polar_frequency_per_cm": 304, "ions'_part_of_the_permittivity_33": {"linear": 12.4, "between fields of ±1 MV/cm": 12.4}}}}, "changes": {"from": "Hf0.5Zr0.5O2 with Sc on 6.25% of the cation sites and compensating vacancies on 1.56% of the O sites, as a (111) film at 0% biaxial strain", "the polar phase's static permittivity normal to the film": {"r²SCAN+rVV10": -0.1, "r²SCAN": -0.1, "PBEsol": -0.1, "LDA": -0.1, "methods_agree_on_the_sign": "too close to tell"}, "the polar phase's e33, in C/m²": {"r²SCAN+rVV10": -0.17, "r²SCAN": -0.12, "PBEsol": -0.16, "LDA": -0.2, "methods_agree_on_the_sign": "yes"}, "the polar phase's d33 with its plane clamped, in pm/V": {"r²SCAN+rVV10": -0.55, "r²SCAN": -0.55, "PBEsol": -0.59, "LDA": -0.58, "methods_agree_on_the_sign": "yes"}, "the tetragonal phase's static permittivity normal to the film, with its fourfold axis at about 55° to the film's normal": {"r²SCAN+rVV10": 3.0, "r²SCAN": -12.4, "PBEsol": 1.8, "LDA": 13.5, "methods_agree_on_the_sign": "no"}, "the monoclinic phase's static permittivity normal to the film, with its long axis (when stress-free) at about 55° to the film's normal, its twofold axis at about 55° to the film's normal and the normal within its acute angle": {"r²SCAN+rVV10": -0.9, "r²SCAN": -1.1, "PBEsol": -0.8, "LDA": -0.3, "methods_agree_on_the_sign": "yes", "note": "In at least one method the other case's monoclinic cell is far from its pure phase."}}, "r²SCAN+rVV10_structure_of_the_polar_phase": {"cell_A": [[10.427, 0.057, 0.086], [0.05, 10.036, 0.086], [0.05, 0.057, 10.132]], "fractional_positions": {"Sc": "0.9850 0.9952 0.9978; 0.7745 0.4709 0.7391", "Hf": "0.9834 0.9903 0.5027; 0.0176 0.7608 0.2515; 0.9837 0.4920 0.4983; 0.0170 0.2562 0.7514; 0.7345 0.7571 0.5001; 0.7339 0.2575 0.4989; 0.4999 0.7645 0.7405; 0.5150 0.7592 0.2495; 0.4872 0.4917 0.0013; 0.4860 0.4901 0.5018; 0.5184 0.2608 0.7520; 0.2656 0.9895 0.2472; 0.2314 0.7607 0.0011; 0.2306 0.7587 0.4988; 0.2326 0.2597 0.0017", "Zr": "0.0135 0.7577 0.7549; 0.9824 0.4923 0.9982; 0.0174 0.2569 0.2482; 0.7665 0.9884 0.7503; 0.7687 0.9934 0.2529; 0.7433 0.7667 0.0169; 0.7657 0.4910 0.2524; 0.7365 0.2589 0.0012; 0.4853 0.9924 0.9952; 0.4847 0.9952 0.4970; 0.5150 0.2594 0.2501; 0.2592 0.9930 0.7499; 0.2667 0.4891 0.7503; 0.2658 0.4919 0.2494; 0.2331 0.2587 0.4993", "O": "0.8645 0.8542 0.8779; 0.8803 0.8502 0.6260; 0.8699 0.8537 0.3784; 0.8831 0.8544 0.1307; 0.9110 0.5964 0.8235; 0.8171 0.5870 0.5659; 0.9353 0.5894 0.3182; 0.8151 0.5895 0.0716; 0.8738 0.3469 0.8738; 0.8844 0.3486 0.6222; 0.8674 0.3544 0.3754; 0.8833 0.3572 0.1247; 0.9341 0.0853 0.8096; 0.8132 0.0851 0.5664; 0.9352 0.0888 0.3228; 0.8172 0.0909 0.0729; 0.6188 0.8600 0.8715; 0.6293 0.8922 0.6248; 0.6167 0.8919 0.3746; 0.6326 0.8996 0.1259; 0.5727 0.6538 0.5823; 0.6842 0.6626 0.3204; 0.5716 0.6587 0.0690; 0.6218 0.3992 0.8735; 0.6327 0.3888 0.6234; 0.6173 0.3951 0.3757; 0.6328 0.3944 0.1256; 0.6797 0.1535 0.8244; 0.5649 0.1600 0.5698; 0.6834 0.1614 0.3212; 0.5642 0.1608 0.0672; 0.3624 0.8548 0.8716; 0.3770 0.8556 0.6197; 0.3663 0.8531 0.3719; 0.3850 0.8539 0.1211; 0.4448 0.5910 0.8205; 0.3213 0.5934 0.5725; 0.4359 0.5902 0.3216; 0.3193 0.5914 0.0685; 0.3712 0.3546 0.8755; 0.3844 0.3543 0.6253; 0.3688 0.3569 0.3761; 0.3822 0.3545 0.1241; 0.4367 0.0840 0.8120; 0.3141 0.0884 0.5662; 0.4343 0.0873 0.3151; 0.3180 0.0879 0.0654; 0.1160 0.8928 0.8753; 0.1299 0.8931 0.6247; 0.1173 0.8962 0.3757; 0.1360 0.8919 0.1278; 0.1815 0.6563 0.8226; 0.0672 0.6574 0.5711; 0.1842 0.6609 0.3215; 0.0649 0.6607 0.0700; 0.1182 0.3956 0.8737; 0.1330 0.3952 0.6249; 0.1169 0.3945 0.3737; 0.1343 0.3971 0.1238; 0.1867 0.1641 0.8198; 0.0659 0.1583 0.5695; 0.1871 0.1606 0.3165; 0.0686 0.1625 0.0682"}}, "notes_on_the_results": {"doubts": ["In r²SCAN the tetragonal cell has distorted with the cell's own period, and only 65% of the Hf and Zr that could have eight bonds keep them. That can halve its permittivity. The other methods are in a less distorted form.", "In every method the monoclinic cell lies 31 to 38% of the way from the pure phase to the tetragonal phase, so its permittivity can be far from an undistorted one's."]}, "run_times": ["one phase's search with PET-MAD, and its r²SCAN+rVV10 relaxations in our DFT code, 3 runs (95 atoms): 752 to 953 s each on 4 vCPUs (AMD EPYC).", "one phase's search with PET-MAD, and its r²SCAN+rVV10 relaxations in our DFT code, 3 runs (95 atoms): 1,273 to 1,340 s each on 8 vCPUs (AMD EPYC).", "one phase's r²SCAN+rVV10 relaxations in our DFT code as a clamped film, with starts and steps from PET-MAD, 3 runs (95 atoms): 202 to 465 s each on 8 vCPUs (AMD EPYC, Intel Xeon).", "r²SCAN+rVV10 relaxations and responses to fields and strains, for 3 phases, in our DFT code (95 atoms): 4,636 s on 16 vCPUs (AMD EPYC).", "the phases relaxed again in r²SCAN, in our DFT code, with steps from PET-MAD (95 atoms): 234 s on 8 vCPUs (AMD EPYC).", "r²SCAN relaxations and responses to fields and strains, for 3 phases, in our DFT code (95 atoms): 1,785 s on 16 vCPUs (Intel Xeon).", "the phases relaxed again in PBEsol, in our DFT code, with steps from PET-MAD (95 atoms): 233 s on 8 vCPUs (AMD EPYC).", "PBEsol relaxations and responses to fields and strains, for 3 phases, in our DFT code (95 atoms): 1,026 s on 16 vCPUs (AMD EPYC).", "the phases relaxed again in LDA, in our DFT code, with steps from PET-MAD (95 atoms): 253 s on 8 vCPUs (AMD EPYC).", "LDA relaxations and responses to fields and strains, for 3 phases, in our DFT code (95 atoms): 1,218 s on 16 vCPUs (AMD EPYC).", "HSE06 single points in our DFT code, with a search for lower electronic states (95 atoms): 29 s on one H200."]}